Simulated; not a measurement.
{"formula": "Sc5Zr5Ge6", "space_group": "Amm2", "property": "relaxed structure and formation energy", "method": {"name": "r²SCAN", "program": "dft", "known_error": "On alloys and other crystals with few anions or none in our tests, it missed measured formation enthalpies by 0.05 eV per atom and volumes by 1.5% on average. Its competing phases and elements may have used any of our builds. Put on one zero, their energies agreed within 0.13 meV per atom in nine of ten, but about one magnetic run in fifty ended in another state."}, "notes": ["A learned potential took the relaxation's first steps, and DFT finished it. No distortion of lower symmetry was looked for, except any that an order of spins or orbitals brings, so the crystal may be unstable against one.", "The hull is built from a list of measured and predicted phases of these elements, in the same method. Most of those were relaxed by a learned potential and then loosely by DFT, which in a few left the potential's cell as it was.", "In our tests the cohesive energies of 22 transition metals missed by 0.4 eV per atom on average, and a compound carries its elements' errors in proportion.", "The states at the Fermi level are averaged over about 0.1 eV.", "A label such as Sc1 counts that element's sites, in the structure's order.", "The formation energy is relative to hcp Sc (ferromagnetic in r²SCAN, unlike the real metal; the moments lower that metal by about 40 meV per Sc atom), ω-Zr (lower in r²SCAN than its usual form) and diamond Ge.", "Our list of phases has no other structure of this formula, so none was compared."], "values": {"formation_energy_eV_per_atom": -0.882, "energy_above_hull_meV_per_atom": 14, "cohesive_energy_eV_per_atom": 5.37, "band_gap_eV": 0.0, "states_at_fermi_level_per_eV_per_atom": 0.39, "unenhanced_sommerfeld_coefficient_mJ_per_K2_per_mol_of_atoms": 0.91, "density_g_per_cm3": 5.88, "volume_Å3_per_atom": 19.71, "magnetic_order": "none", "dimensions_of_bonding": 3, "is_polar": true, "nearest_neighbours_Å": {"Sc–Ge": 2.71, "Zr–Ge": 2.73, "Sc–Sc": 2.84}, "neighbours": {"Sc1": "5 Ge (2 at 2.71, 1 at 2.88 and 2 at 3.06 Å), 4 Sc at 3.38 Å and 6 Zr (2 at 3.45 and 4 at 3.47 Å)", "Sc2": "3 Sc (1 at 2.84, 1 at 2.86 and 1 at 3.38 Å), 6 Ge (4 at 2.85 and 2 at 2.86 Å) and 5 Zr (2 at 3.37, 2 at 3.38 and 1 at 3.40 Å)", "Zr1": "5 Ge (2 at 2.73, 1 at 2.91 and 2 at 3.07 Å), 4 Sc at 3.38 Å and 6 Zr (2 at 3.43 and 4 at 3.47 Å)", "Zr2": "5 Ge at 2.74 to 3.07 Å, 5 Sc (2 at 3.37, 2 at 3.38 and 1 at 3.45 Å) and 5 Zr (1 at 3.42, 2 at 3.47 and 2 at 3.48 Å)", "Zr3": "5 Ge (2 at 2.73, 1 at 2.90 and 2 at 3.07 Å), 6 Sc (2 at 3.37, 2 at 3.40 and 2 at 3.47 Å) and 4 Zr (1 at 3.41, 1 at 3.43 and 2 at 3.48 Å)", "Ge1": "4 Zr (2 at 2.74 and 2 at 3.07 Å) and 5 Sc (4 at 2.85 and 1 at 2.88 Å)", "Ge2": "3 Zr (2 at 2.73 and 1 at 2.91 Å) and 6 Sc (4 at 2.85 and 2 at 3.06 Å)", "Ge3": "5 Sc (1 at 2.71 and 4 at 2.86 Å) and 4 Zr (1 at 2.75, 1 at 2.90 and 2 at 3.07 Å)", "Ge4": "5 Zr (2 at 2.73, 1 at 2.90 and 2 at 3.07 Å) and 4 Sc at 2.85 Å"}, "shortest_distances_of_other_pairs_Å": {"Ge–Ge": 3.35}, "lowest_mixture_of_other_formulas": [{"formula": "Sc5Ge3", "space_group": "P6_3/mcm", "share_of_atoms": 0.5, "formation_energy_eV_per_atom": -0.919, "structure_is_from": "the Materials Project"}, {"formula": "Zr5Ge3", "space_group": "P6_3/mcm", "share_of_atoms": 0.5, "formation_energy_eV_per_atom": -0.874, "structure_is_from": "the Materials Project"}], "energy_above_that_mixture_meV_per_atom": 14}, "structure": {"cell": {"a": 5.701, "b": 13.811, "c": 8.012}, "sites": [["Sc", "2a", 0, 0, 0], ["Sc", "8f", 0.2509, 0.1671, 0.2514], ["Zr", "2b", 0.5, 0, 0.5027], ["Zr", "4d", 0, 0.1238, 0.6255], ["Zr", "4e", 0.5, 0.1236, 0.8737], ["Ge", "2a", 0, 0, 0.359], ["Ge", "2b", 0.5, 0, 0.1401], ["Ge", "4d", 0, 0.194, 0.9463], ["Ge", "4e", 0.5, 0.195, 0.5557]], "relaxed_in": "r²SCAN", "before_relaxation": {"source": "a calculated one from the Alexandria database", "space_group": "Amm2", "cell": {"a": 5.709, "b": 13.854, "c": 8.043}, "sites": [["Sc", "2a", 0, 0, 0], ["Sc", "8f", 0.251, 0.1671, 0.252], ["Zr", "2b", 0.5, 0, 0.5039], ["Zr", "4d", 0, 0.1233, 0.6266], ["Zr", "4e", 0.5, 0.1232, 0.8737], ["Ge", "2a", 0, 0, 0.3589], ["Ge", "2b", 0.5, 0, 0.1414], ["Ge", "4d", 0, 0.1944, 0.9473], ["Ge", "4e", 0.5, 0.1954, 0.5559]]}}, "notes_on_the_results": {"notes": ["The relaxed crystal is itself among the listed phases, one from Alexandria.", "No lower state came from starting with parallel or opposed spins."]}, "run_times": {"relaxation_and_ground_state": ["The learned potential PET-MAD, first guess at the structure, which DFT may not use (16 atoms): 12 s on 4 vCPUs (AMD EPYC).", "r²SCAN single point, 3 runs (16 atoms): from 15 s (120 k-points, light settings) to 47 s (36 k-points, spin-polarised) on 4 vCPUs (AMD EPYC), summing to 86 s.", "r²SCAN single point, 9 runs: from 12 s (16 atoms, 120 k-points, spin-polarised, light settings) to 30 s (32 atoms, 72 k-points, spin-polarised, light settings) on 16 vCPUs (AMD EPYC), summing to 3.0 min.", "r²SCAN relaxation (16 atoms, 120 k-points, 5 steps): 25 s on 16 vCPUs (AMD EPYC).", "r²SCAN single point with band energies (16 atoms, 175 k-points, bands at 144 k-points): 26 s on 16 vCPUs (AMD EPYC).", "Together these used 69 vCPU-minutes."]}}